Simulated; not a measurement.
{"formula": "LuFe2O4", "space_group": "R-3m", "property": "sound speeds, the Debye temperature, and rough estimates of the thermal conductivity", "method": {"name": "Christoffel's equation for sound, starting from the crystal as relaxed in BEEF-vdW", "program": "VASP 6.6.1", "in_general": "The elastic constants, from strained cells in the ground state's own method, give the speeds and the Debye temperature. Cahill's model gives the conductivity of a glass, and Slack's formula a rough one for the crystal, with no scattering calculated and the anharmonicity guessed from Poisson's ratio. In our test on 51 measured crystals, with r²SCAN's elastic constants, Slack's was typically off by a factor of 2.6, either way. The ground state's own program gives the stresses. Our own scripts fit the elastic constants to them, and apply the published formulas.", "caveats": ["The ground state's runs didn't search the filling of the open d or f shell, so a state of lower energy, perhaps with a gap, may have been missed."]}, "structure": {"cell": {"a": 3.45, "c": 25.537}, "sites": [["Lu", "3a", 0, 0, 0], ["Fe", "6c", 0, 0, 0.2134], ["O", "6c", 0, 0, 0.1272], ["O", "6c", 0, 0, 0.2917]], "relaxed_in": "BEEF-vdW", "starting_structure": "a calculated one from the Materials Project"}, "values": {"longitudinal_sound_speed_of_a_polycrystal_in_km/s": null, "shear_sound_speed_of_a_polycrystal_in_km/s": null, "Debye_mean_of_the_sound_speeds_in_km/s": null, "highest_sound_speed_in_any_direction_in_km/s": null, "lowest_sound_speed_in_any_direction_in_km/s": null, "acoustic_impedance_of_a_polycrystal_in_MRayl": null, "Debye_temperature_from_the_elastic_constants_in_K": null, "least_lattice_thermal_conductivity_at_300_K_by_Cahill's_model_in_W/(m_K)": null, "lattice_thermal_conductivity_at_300_K_by_Slack's_formula_in_W/(m_K)": null}, "notes_on_the_results": {"notes": ["Sound, from the elastic constants by VASP's BEEF-vdW: not settled, since a strained cell's calculation failed."]}, "run_times": {"this_calculation": ["The learned potential PET-OMat, finite-difference Hessian to precondition DFT's relaxation, 6 runs (14 atoms): 9 to 10 s each on 4 vCPUs (Intel Xeon), summing to 59 s.", "VASP, BEEF-vdW relaxation in a fixed cell for the elastic constants, 5 runs (14 atoms, 1,008 k-points, spin-polarised): from 2.2 h to 4.3 h (both of those: 4 steps) on 16 vCPUs, summing to 16 h.", "VASP, BEEF-vdW relaxation in a fixed cell for the elastic constants, unfinished (14 atoms, 1,008 k-points, spin-polarised): 6.0 h on 16 vCPUs (AMD EPYC).", "Together these used 354 vCPU-hours."]}}